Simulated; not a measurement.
{"formula": "TlAlSe2", "space_group": "C2/c", "property": "relaxed structure and formation energy", "method": {"name": "r²SCAN+rVV10", "program": "our DFT code"}, "notes": ["A learned potential took the relaxation's first steps, and DFT finished it. No distortion of lower symmetry was looked for, except any that an order of spins or orbitals brings, so the crystal may be unstable against one.", "The values with spin–orbit coupling rest on a further run, with no atom moved. All the others leave it out. In our tests on six compounds, our DFT code and VASP differed by 0.01 eV per atom on average in the coupling's effect on the formation energy.", "The hull is built from a list of measured and predicted phases of these elements, in the same method. Most of those were relaxed by a learned potential and then loosely by DFT, which in a few left the potential's cell as it was.", "Without spin–orbit coupling, which lowers free atoms of Tl, Pb, Bi and Po, the cohesive energy is too high.", "A label such as Tl1 counts that element's sites, in the structure's order.", "The formation energy is relative to hcp Tl, fcc Al and trigonal Se.", "The gap in r²SCAN+rVV10 is typically 20 to 30% too narrow, by our tests.", "With spin–orbit coupling a gap in r²SCAN+rVV10 is usually too narrow, so it needn't be nearer the real one than the gap without."], "caution": "Some of these results are doubtful; see the notes after them.", "values": {"formation_energy_eV_per_atom": -0.875, "energy_above_hull_meV_per_atom": 0, "cohesive_energy_eV_per_atom": 3.75, "band_gap_eV": 1.83, "gap_is_direct": false, "least_direct_gap_eV": 1.92, "density_g_per_cm3": 5.83, "volume_Å3_per_atom": 27.7, "magnetic_order": "none", "formation_energy_with_spin_orbit_eV_per_atom": -0.834, "band_gap_with_spin_orbit_eV": 1.6, "least_direct_gap_with_spin_orbit_eV": 1.68, "dimensions_of_bonding": 3, "is_polar": false, "nearest_neighbours_Å": {"Al–Se": 2.38, "Tl–Se": 3.31}, "neighbours": {"Tl1": "8 Se at 3.31 to 3.93 Å and 2 Tl at 3.77 and 3.82 Å", "Tl2": "8 Se at 3.36 to 3.92 Å, 2 Tl at 3.77 and 3.82 Å and 2 Al at 3.90 and 3.92 Å", "Al1 and Al2": "4 Se at 2.38 to 2.39 Å [AlSe₄ tetrahedron, angles 105 to 113°]", "Se1, Se2 and Se5": "2 Al at 2.39 Å (105 to 106° apart) and 4 Tl at 3.36 to 3.38 Å", "Se3": "2 Al at 2.38 Å (104° apart) and 4 Tl (2 at 3.31 to 3.40 and 2 at 3.85 to 3.92 Å)", "Se4": "2 Al at 2.39 Å (107° apart) and 4 Tl at 3.34 to 3.93 Å"}, "shortest_distances_of_other_pairs_Å": {"Al–Al": 3.75}, "lowest_mixture_of_other_formulas": [{"formula": "Tl3Al13Se21", "space_group": "Cm", "share_of_atoms": 0.712, "formation_energy_eV_per_atom": -0.963, "structure_is_by_analogy": true}, {"formula": "Tl2Se", "space_group": "P3", "share_of_atoms": 0.288, "formation_energy_eV_per_atom": -0.424, "structure_is_by_analogy": true}], "energy_above_that_mixture_meV_per_atom": -67}, "structure": {"cell": {"a": 10.74, "b": 10.735, "c": 15.628, "beta": 100.29}, "sites": [["Tl", "8f", 0.0399, 0.1915, 0.3892], ["Tl", "8f", 0.2156, 0.4411, 0.1177], ["Al", "8f", 0.101, 0.1874, 0.6617], ["Al", "8f", 0.1461, 0.4342, 0.8401], ["Se", "4e", 0, 0.4323, 0.25], ["Se", "4e", 0, 0.9474, 0.25], ["Se", "8f", 0.0457, 0.3112, 0.9347], ["Se", "8f", 0.2049, 0.0634, 0.5687], ["Se", "8f", 0.242, 0.1902, 0.2477]], "relaxed_in": "r²SCAN+rVV10", "before_relaxation": {"source": "a calculated one from the Materials Project", "space_group": "C2/c", "cell": {"a": 10.814, "b": 10.831, "c": 15.748, "beta": 100}, "sites": [["Tl", "8f", 0.038, 0.1883, 0.3892], ["Tl", "8f", 0.2163, 0.4387, 0.1185], ["Al", "8f", 0.1014, 0.1894, 0.6622], ["Al", "8f", 0.1451, 0.4355, 0.8394], ["Se", "4e", 0, 0.4324, 0.25], ["Se", "4e", 0, 0.9438, 0.25], ["Se", "8f", 0.0442, 0.3125, 0.9332], ["Se", "8f", 0.2066, 0.0648, 0.5712], ["Se", "8f", 0.2436, 0.1883, 0.2481]]}}, "notes_on_the_results": {"notes": ["Through its 8 Se, Tl1 shares faces with 3 Tl, edges with 6 Tl and 5 Al, and corners with 2 Tl and 6 Al. Through its 8 Se, Tl2 shares faces with 2 Tl, edges with 6 Tl and 7 Al, and corners with 6 Tl and 2 Al. Through its 4 Se, each Al shares edges with 6 Tl, and corners with 4 Tl and 4 Al (Al–Se–Al 104 to 107°).", "Another structure of this formula, a measured one (COD 7221238) in space group I4/mcm, lies 4 meV per atom below the crystal, which counts as a tie, and its volume is about 7% smaller.", "The relaxed crystal is itself among the listed phases, one from the Materials Project, and the Materials Project or the COD lists a sample in its space group.", "No moments survive from a start with parallel spins.", "The band gap is indirect, from Γ to a point near k = (0, 0.26, 0). At their nearest, the two edges' k-points lie 0.15 Å⁻¹ apart. The least direct gap lies at a point near k = (0, 0.17, 0). Here k is in the reciprocal axes of the conventional cell.", "Its band edges weren't searched for again with spin–orbit coupling, so its gap with that may be too wide."], "on_the_method": {"known_error": "On compounds with a large volume per atom in our tests, it missed measured formation enthalpies by 0.06 eV per atom and volumes by 1.7% on average. Its competing phases and elements may have used any of our builds. Put on one zero, their energies agreed within 0.13 meV per atom in nine of ten, but about one magnetic run in fifty ended in another state."}}, "run_times": {"relaxation_and_ground_state": ["The learned potential PET-MAD, first guess at the structure, which DFT may not use (32 atoms): 7 s on 4 vCPUs (AMD EPYC).", "Our DFT code, r²SCAN+rVV10 single point (32 atoms, 16 k-points, spin-polarised): 17 s on 16 vCPUs (Intel Xeon).", "Our DFT code, r²SCAN+rVV10 single point (32 atoms, 9 k-points): 17 s on 4 vCPUs (Intel Xeon).", "Our DFT code, r²SCAN+rVV10 relaxation, 2 runs (32 atoms): 26 s (48 k-points, 2 steps) and 50 s (16 k-points, 9 steps) on 16 vCPUs (Intel Xeon).", "Our DFT code, r²SCAN+rVV10 single point with band energies, 5 runs (32 atoms, 16 k-points): from 23 s (bands at 19 k-points) to 39 s (bands at 15 k-points) on 16 vCPUs (Intel Xeon), summing to 2.8 min.", "Our DFT code, r²SCAN+rVV10+SOC single point with band energies (32 atoms, 9 k-points, bands at 14 k-points): 52 s on 16 vCPUs (Intel Xeon).", "Together these used 84 vCPU-minutes."]}}